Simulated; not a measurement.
{"film": "amorphous In–Zn oxide (In:Zn = 1:1)", "defect": "one added H", "method": "Plane-wave PAW DFT in VASP 6.6.1, with the potentials In_d, Ga_d_GW, Zn, O and H, at 450 eV, in a periodic amorphous cell of about 72 metal atoms, made self-consistent at the one k-point (¼, ¼, ¼). Each run begins with a rough one in PBEsol, which in a charged cell gives a BRMIX warning, as it starts from neutral atoms. Every run is a single point at a structure that r²SCAN relaxed in our DFT code, in a cell that a learned potential had quenched. A defect's structure is a minimum from a search about one site. It needn't be the lowest there, nor its charge the stable one. The cell has one defect for about 100 O, and a uniform background cancels any charge. Its O are matched to the perfect film's by the least movement, which also names any vacant site, and a distance from the defect is from the nearest of that site and its H. r²SCAN and LAK are meta-GGAs, and HSE06 is a screened hybrid. A quadrupole coupling, as NMR sees it, is C_Q = eQV_zz/h, where V_zz is the largest principal value in size of the electric field gradient at the nucleus, with the atoms at rest and no spin. η is that tensor's asymmetry, from 0 to 1, and near 1 the sign of C_Q means little. Q is 2.85783 for ²H, −25.58 for ¹⁷O, 772 for ¹¹⁵In, 107 for ⁷¹Ga and 122 for ⁶⁷Zn, in mb (Pyykkö, Mol. Phys. 116, 1328, 2018), the last good to 8%. The cores are frozen, so their polarisation is left out. The atoms described are any H, any hydroxyl's O, the nearest metal to any H on metal and, where electrons are trapped, the nearby metal or pair of metals whose spheres gain most s electrons in r²SCAN. Beside an H, those must also match the metals that hold the electrons in our DFT code. If that leaves no O or no metal, the most changed one is added, which is that within 4 Å whose 1s level the defect moves most, up or down. In, Ga and Zn count as bonded to O within 2.65, 2.35 and 2.5 Å, and to H within 2.45, 2.2 and 2.25, and H to O within 1.3.", "film's_making": "The film is modelled by 7 cubic, periodic and stoichiometric cells of 162 atoms, with no surface and no hydrogen of their own. A learned potential cooled each from a melt, at 10 K/ps from 1,900 to 700 K, at no pressure. 5 more of this film's cells were dropped for beginning to crystallise. r²SCAN relaxed the cells to zero pressure, though a cube keeps a shear stress of about 1 GPa, and aged them: it put a vacancy (neutral, and +2) or a proton at each O, or a hydride beside each metal atom, relaxed, undid that and relaxed again, and kept any form that was over 0.04 eV lower with no O–O or metal–metal bond. A wider search can still find lower ones. A sputtered or ALD film isn't made so, and its structure may differ.", "known_errors": "Against PySCF's r²SCAN with all electrons in 11 small molecules, the gradients at In, Ga and Zn were on average 10 to 12% too small with the usual potentials, and 2 to 4% with semicore ones, which free the next s and p shells. With either they were about 4% too small at O, and 3% too large at H. In four cells of amorphous InGaZnO₄, semicore potentials raised In's by 10%, Ga's by 9% and Zn's by 4%. No value here is corrected for that. In five defects' cells with the usual potentials, a cutoff of 600 eV or four k-points moved an element's in r²SCAN by under 1% on average. No larger cell was tried, and no second code has repeated a film.", "lab_check": "Against seven measured couplings of Zn, Ga and O in crystalline oxides and hydroxides, r²SCAN's median miss was 20%, which misses our bar of 15%, LAK's 20% and HSE06's 18%. r²SCAN's were 20 to 26% too small at three Ga, 43% at the one Zn, and up to 17% too large at three O. With semicore potentials, which we tried afterwards, its median miss was 18%. We found none at In or H, or in a film.", "series": "Quadrupole couplings: added H atoms in amorphous In–Zn oxide (In:Zn = 1:1)", "cell": {"name": "cell 6, site 148", "atoms_with_no_defect": "In36 Zn36 O90", "side_Å": 12.78, "film's_density_g/cm³": 6.32}, "charge": "−1", "hydrogen_is": "a hydroxyl", "atoms_within_4_Å_of_the_defect_or_described_below,_by_their_numbers_in_this_cell,_xyz_in_Å": "H 162: 0.00 0.00 0.00; O 153: -0.25 -0.13 0.93; O 80: 0.29 0.04 -1.82; Zn 43: -2.21 0.43 1.12; Zn 49: 0.17 1.21 2.43; O 148: -2.24 1.40 -0.81; In 32: -1.97 -0.40 -1.93; In 12: 2.31 0.74 -1.39; O 105: -2.67 -1.22 0.05; In 5: -0.73 2.81 -0.85; In 16: 0.92 -2.07 -2.04; O 98: -0.62 2.67 1.38; In 21: 2.34 -0.45 2.05; O 106: 0.55 -3.23 -0.19; O 133: 1.35 2.72 -1.27; O 159: -1.24 -2.36 -2.19; O 140: 2.80 -1.29 -1.65; O 152: 0.88 -1.79 2.88; Zn 64: -1.24 -1.74 2.78; O 118: -1.49 0.20 3.19; In 19: -1.70 -3.18 -0.22; Zn 61: 2.70 2.21 1.39; Zn 53: 0.39 0.35 -3.91", "about_this_form": ["A wider search in r²SCAN has since found a lower form at this site and charge.", "In r²SCAN this form's highest filled level lies over the conduction edge or within 0.3 eV of it, so in a larger cell the band may take its electrons.", "Its H is bonded as at charge +1, and metals nearby trap the two further electrons. Except in Ga-rich films with no In, such forms nearly always lie over their site's form at +1 in HSE06, even with the Fermi level at the conduction edge."], "nuclei": [{"nucleus": "²H of atom 162", "is": "a hydroxyl's H", "neighbours_(and_how_many_O_each_metal_has)": "nearest O at 0.974 and 1.84 Å; its O has Zn at 2.05 Å (5 O), Zn at 2.05 Å (4 O)", "C_Q_MHz": {"r²SCAN": 0.262, "LAK": 0.261, "HSE06": 0.263}, "η": {"r²SCAN": 0.04, "LAK": 0.04, "HSE06": 0.04}}, {"nucleus": "¹⁷O of atom 153", "is": "a hydroxyl's O", "neighbours_(and_how_many_O_each_metal_has)": "Zn at 2.05 Å (5 O), Zn at 2.05 Å (4 O); H at 0.974 Å", "from_the_defect_Å": 0.97, "in_the_perfect_film": "Zn at 1.97 Å (4 O), Zn at 2.01 Å (4 O), In at 2.06 Å (4 O), In at 2.36 Å (6 O)", "moved_from_there_Å": 2.11, "in_the_perfect_film_in_r²SCAN": {"C_Q_MHz": 2.79, "η": 0.19}, "C_Q_MHz": {"r²SCAN": -6.27, "LAK": -6.54, "HSE06": -6.43}, "η": {"r²SCAN": 0.29, "LAK": 0.23, "HSE06": 0.28}}, {"nucleus": "¹¹⁵In of atom 21", "is": "a metal with a share of the trapped electrons", "neighbours": "O at 2.14, 2.15 and 2.21 Å; nearest metal Zn at 2.75 Å", "from_the_defect_Å": 3.14, "in_the_perfect_film": "O at 2.06, 2.06, 2.10 and 2.11 Å; nearest metal In at 2.94 Å", "moved_from_there_Å": 0.52, "s_electrons_gained_in_r²SCAN": 0.13, "in_the_perfect_film_in_r²SCAN": {"C_Q_MHz": 355, "η": 0.23}, "C_Q_MHz": {"r²SCAN": 306, "LAK": 308, "HSE06": 324}, "η": {"r²SCAN": 0.75, "LAK": 0.83, "HSE06": 0.82}}, {"nucleus": "⁶⁷Zn of atom 61", "is": "a metal with a share of the trapped electrons", "neighbours": "O at 1.93, 2.04 and 2.14 Å; nearest metal In at 2.77 Å", "from_the_defect_Å": 3.76, "in_the_perfect_film": "O at 1.93, 2.00, 2.01 and 2.05 Å; nearest metal Zn at 3.02 Å", "moved_from_there_Å": 0.23, "s_electrons_gained_in_r²SCAN": 0.04, "in_the_perfect_film_in_r²SCAN": {"C_Q_MHz": 17.5, "η": 0.64}, "C_Q_MHz": {"r²SCAN": 23.1, "LAK": 23.2, "HSE06": 23.4}, "η": {"r²SCAN": 0.68, "LAK": 0.72, "HSE06": 0.72}}], "other_atoms_within_4_Å": {"columns": "the atom (and its neighbours), its distance from the defect in Å, C_Q in MHz in the perfect film in r²SCAN, the same here in r²SCAN, LAK and HSE06, and η here in r²SCAN", "rows": ["O 80 (In3Zn) 1.84 -1.56 -1.91 -1.77 -2.06 0.48", "Zn 43 (5 O, was 4 O) 2.51 24.9 16.3 16.7 16.7 0.79", "Zn 49 (4 O) 2.72 14.9 10.6 10.1 10.2 0.63", "O 148 (In2Zn2) 2.76 1.64 -2.15 -2.00 -2.31 0.53", "In 32 (6 O) 2.79 96 171 170 179 0.19", "In 12 (5 O, was 6 O) 2.80 183 207 206 223 0.40", "O 105 (In2Zn2) 2.93 -2.88 -3.21 -3.07 -3.32 0.27", "In 5 (5 O) 3.03 -167 -164 -162 -173 0.99", "In 16 (6 O) 3.04 -215 -190 -188 -200 0.59", "O 98 (In2Zn2) 3.07 -1.43 -2.10 -2.01 -2.19 0.73", "O 106 (In3Zn) 3.28 2.46 -2.45 -2.27 -2.67 0.92", "O 133 (In4) 3.29 1.94 2.11 2.01 2.17 0.60", "O 159 (In4) 3.45 -1.88 -2.07 -1.94 -2.19 0.26", "O 140 (In3) 3.50 5.09 5.20 4.71 5.53 0.31", "O 152 (In2Zn2) 3.50 3.42 4.04 3.86 4.18 0.15", "Zn 64 (5 O) 3.51 24.5 21.7 22.3 21.9 0.64", "O 118 (InZn3) 3.52 3.17 -3.32 -3.10 -3.51 0.84", "In 19 (6 O) 3.61 -173 211 210 223 0.59", "Zn 53 (5 O) 3.95 -17.4 -19.7 -20.0 -20.5 0.15"]}, "run_times": ["r²SCAN ground state, with core levels and field gradients, in VASP, 2 runs (162 to 163 atoms): 517 to 587 s each on 16 vCPUs (AMD EPYC, Intel Xeon).", "LAK ground state, with core levels and field gradients, in VASP (163 atoms): 718 s on 16 vCPUs (Intel Xeon).", "HSE06 ground state, with core levels and field gradients, in VASP (163 atoms): 3,339 s on 16 vCPUs (AMD EPYC)."]}